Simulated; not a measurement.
{"formula": "Ni5AuZn6", "space_group": "Cmmm", "property": "relaxed structure and formation energy", "method": {"name": "r²SCAN", "program": "dft", "known_error": "On alloys and other crystals with few anions or none in our tests, it missed measured formation enthalpies by 0.05 eV per atom and volumes by 1.5% on average. Its competing phases and elements may have used any of our builds. Put on one zero, their energies agreed within 0.13 meV per atom in nine of ten, but about one magnetic run in fifty ended in another state."}, "notes": ["A learned potential took the relaxation's first steps, and DFT finished it. No distortion of lower symmetry was looked for, except any that an order of spins or orbitals brings, so the crystal may be unstable against one.", "The values with spin–orbit coupling rest on a further run, with no atom moved. All the others leave it out.", "The hull is built from a list of measured and predicted phases of these elements, in the same method. Most of those were relaxed by a learned potential and then loosely by DFT, which in a few left the potential's cell as it was.", "In our tests the cohesive energies of 22 transition metals missed by 0.4 eV per atom on average, and a compound carries its elements' errors in proportion.", "The states at the Fermi level are averaged over about 0.1 eV.", "A label such as Ni1 counts that element's sites, in the structure's order.", "The formation energy is relative to ferromagnetic fcc Ni, fcc Au and hcp Zn.", "Our list of phases has no other structure of this formula, so none was compared."], "structure": {"cell": {"a": 3.79, "b": 11.415, "c": 6.797}, "sites": [["Ni", "2a", 0, 0, 0], ["Ni", "4i", 0, 0.3338, 0], ["Ni", "4j", 0, 0.329, 0.5], ["Au", "2d", 0, 0, 0.5], ["Zn", "4l", 0, 0.5, 0.2322], ["Zn", "8n", 0, 0.1713, 0.2406]], "relaxed_in": "r²SCAN", "before_relaxation": {"source": "a calculated one from the Alexandria database", "space_group": "Cmmm", "cell": {"a": 3.864, "b": 11.588, "c": 6.867}, "sites": [["Ni", "2a", 0, 0, 0], ["Ni", "4i", 0, 0.334, 0], ["Ni", "4j", 0, 0.3292, 0.5], ["Au", "2d", 0, 0, 0.5], ["Zn", "4l", 0, 0.5, 0.2326], ["Zn", "8n", 0, 0.1714, 0.2406]]}}, "values": {"formation_energy_eV_per_atom": -0.234, "energy_above_hull_meV_per_atom": 16, "cohesive_energy_eV_per_atom": 3.19, "band_gap_eV": 0.0, "states_at_fermi_level_per_eV_per_atom": 0.26, "unenhanced_sommerfeld_coefficient_mJ_per_K2_per_mol_of_atoms": 0.62, "density_g_per_cm3": 9.97, "volume_Å3_per_atom": 12.25, "magnetic_order": "none", "formation_energy_with_spin_orbit_eV_per_atom": -0.239, "band_gap_with_spin_orbit_eV": 0.0, "states_at_fermi_level_with_spin_orbit_per_eV_per_atom": 0.26, "dimensions_of_bonding": 3, "is_polar": false, "nearest_neighbours_Å": {"Ni–Zn": 2.47, "Au–Zn": 2.63}, "neighbours": {"Ni1": "8 Zn (4 at 2.47 and 4 at 2.55 Å) and 4 Ni at 2.68 Å [cuboctahedron]", "Ni2": "8 Zn (4 at 2.47 and 4 at 2.50 Å) and 4 Ni (2 at 2.68 and 2 at 2.69 Å) [cuboctahedron]", "Ni3": "8 Zn (2 at 2.52, 4 at 2.59 and 2 at 2.67 Å), 2 Ni at 2.62 Å and 2 Au at 2.72 Å [cuboctahedron]", "Au": "8 Zn at 2.63 Å and 4 Ni at 2.72 Å [cuboctahedron]", "Zn1": "6 Ni (4 at 2.47 and 2 at 2.67 Å), 2 Au at 2.63 Å and 4 Zn at 2.72 Å [cuboctahedron]", "Zn2": "7 Ni at 2.47 to 2.59 Å, 4 Zn (2 at 2.61 and 2 at 2.72 Å) and 1 Au at 2.63 Å [cuboctahedron]"}, "shortest_distances_of_other_pairs_Å": {"Au–Au": 3.79}, "lowest_mixture_of_other_formulas": [{"formula": "NiZn", "space_group": "P4/mmm", "share_of_atoms": 0.833, "formation_energy_eV_per_atom": -0.254, "structure_is_from": "the Materials Project"}, {"formula": "AuZn", "space_group": "P2_13", "share_of_atoms": 0.167, "formation_energy_eV_per_atom": -0.232, "structure_is_by_analogy": true}], "energy_above_that_mixture_meV_per_atom": 16}, "notes_on_the_results": {"notes": ["The AuZn in the mixture lies 10 meV per atom below a measured form, which is in space group Pm-3m (COD 1510322).", "The relaxed crystal is itself among the listed phases, one from Alexandria.", "No lower state came from starting with parallel spins."]}, "run_times": {"relaxation_and_ground_state": ["The learned potential PET-OMat, first guess at the structure, which DFT may not use (12 atoms): 8 s on 4 vCPUs (Intel Xeon).", "r²SCAN single point, 5 runs (12 atoms): from 14 s (216 k-points, light settings) to 29 s (540 k-points) on 4 vCPUs (AMD EPYC), summing to 1.8 min.", "r²SCAN relaxation, 2 runs (12 atoms): 13 s (240 k-points, 6 steps) and 18 s (540 k-points, 4 steps) on 16 vCPUs (AMD EPYC).", "r²SCAN single point with band energies (12 atoms, 288 k-points, bands at 244 k-points): 16 s on 16 vCPUs (AMD EPYC).", "r²SCAN single point with density of states (12 atoms, 144 k-points, 1,152-point k-mesh for the density of states): 13 s on 16 vCPUs (AMD EPYC).", "r²SCAN+SOC single point with density of states (12 atoms, 144 k-points, 1,152-point k-mesh for the density of states): 36 s on 16 vCPUs (AMD EPYC).", "Together these used 33 vCPU-minutes."]}}